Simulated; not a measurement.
{"formula": "Ru2AlSn", "space_group": "P4/mmm", "property": "orbital make-up of the electronic states", "method": {"name": "r²SCAN, with Löwdin's projections of the states", "program": "our DFT code", "known_error": "In our tests on 61 crystals, our DFT code and VASP agreed within 0.05 eV on a centre and 1 point on a share nine times in ten, but another choice of orbitals often changes a share by 10 to 60% of itself, and typically moves a centre by 0.1 eV, or by 0.3 for an early metal's d and 0.7 for a metal's p."}, "notes": ["Our DFT code projects the states on free atoms' orbitals, made orthogonal by Löwdin's method, and our own script averages over energy, so counts and shares are approximate.", "A shell's centre is the mean energy of the middle 80% of its filled states, over all its element's atoms, and its marks are the means around their 10% and 90% points. Its count includes its share of the bonds, so a formally empty shell has one too.", "Energies are from the Fermi level, and states are counted down to −12 eV, or −17 for Al 3p, Sn 5s and Sn 5p. A shell may have gaps between its marks, so its centre is a mean and needn't be a level. Weight in a distant band can pull a mark far out, and the centre too.", "Densities of states are of both spins, and are converged to about 5%, except beside narrow peaks and in dips. Those at the Fermi level are averaged over about 0.1 eV, so beside a steep edge they take in its tail.", "The rest of the states lies in shells that aren't named, such as most elements' outer s, or in no orbital, as between the atoms. Most metals' empty p shells aren't projected on, so their neighbours' counts and shares take in part of that weight.", "These states are calculated without spin–orbit coupling, which would split Sn 5p."], "structure": {"cell": {"a": 4.368, "c": 3.109}, "sites": [["Ru", "2e", 0, 0.5, 0.5], ["Al", "1a", 0, 0, 0], ["Sn", "1c", 0.5, 0.5, 0]], "relaxed_in": "r²SCAN", "starting_structure": "a calculated one from the Alexandria database"}, "values": {"filled_shells": {"Ru 4d": {"electrons_per_atom": 7.7, "centre_eV": -2.11, "lower_mark_eV": -4.9, "upper_mark_eV": -0.5}, "Al 3p": {"electrons_per_atom": 2.0, "centre_eV": -3.85, "lower_mark_eV": -8.2, "upper_mark_eV": -1.2}, "Sn 5s": {"electrons_per_atom": 1.1, "centre_eV": -8.84, "lower_mark_eV": -10.5, "upper_mark_eV": -5.8}, "Sn 5p": {"electrons_per_atom": 2.5, "centre_eV": -4.38, "lower_mark_eV": -7.5, "upper_mark_eV": -1.5}}, "states_at_the_fermi_level_per_eV_per_atom": 0.32, "mean_states_per_eV_per_atom_in_ranges_from_the_fermi_level": {"−1.5 to 0 eV": 1.14, "−0.3 to 0 eV": 0.61, "0 to 0.3 eV": 0.24, "0 to 1.5 eV": 0.21}, "shares_at_the_fermi_level_percent": {"Ru 4d": 78, "Al 3p": 8, "Sn 5p": 7, "the rest": 7}, "states_at_the_fermi_level_per_eV_per_atom_of_its_element": {"Ru 4d": 0.5, "Al 3p": 0.099, "Sn 5s": 0.004, "Sn 5p": 0.093}}, "ground_state": {"method": "r²SCAN", "program": "our DFT code", "energy_above_hull_meV_per_atom": 21, "magnetic_order": "none"}, "notes_on_the_results": {"notes": ["Within 1.5 eV of the Fermi level the density of states, per eV and atom and averaged over about 0.1 eV, is highest (1.50) at −0.85 eV. It stays above half of that from −2.28 to −0.23 eV, which reaches beyond those 1.5 eV. Within 1.5 eV of the Fermi level it is lowest (0.13) at +1.00 eV.", "The remaining notes are on the crystal's structure and ground state.", "Another structure of this formula, one built by analogy with a form of Ru₂AlGe, in space group Fm-3m, lies 17 meV per atom below the crystal."]}, "run_times": {"this_property": ["Our DFT code, r²SCAN single point with density of states (4 atoms, 704 k-points, 4,725-point k-mesh for the density of states): 30 s on 4 vCPUs (Intel Xeon)."]}}